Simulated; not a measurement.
{"formula": "Ba3AsP", "space_group": "P2_1/c", "property": "orbital make-up of the electronic states", "method": {"name": "r²SCAN+rVV10, with Löwdin's projections of the states", "program": "our DFT code", "known_error": "In our tests on 61 crystals, our DFT code and VASP agreed within 0.05 eV on a centre and 1 point on a share nine times in ten, but another choice of orbitals often changes a share by 10 to 60% of itself, and typically moves a centre by 0.1 eV, or by 0.3 for an early metal's d and 0.7 for a metal's p."}, "notes": ["Our DFT code projects the states on free atoms' orbitals, made orthogonal by Löwdin's method, and our own script averages over energy, so counts and shares are approximate.", "A shell's centre is the mean energy of the middle 80% of its filled states, over all its element's atoms, and its marks are the means around their 10% and 90% points. Its count includes its share of the bonds, so a formally empty shell has one too.", "Energies are from the valence-band top, and states are counted down to −17 eV. A shell may have gaps between its marks, so its centre is a mean and needn't be a level. Weight in a distant band can pull a mark far out, and the centre too.", "The shares of the highest filled and the lowest empty state are means over any states that are degenerate with them. Those within 0.3 eV can differ, since a flatter band nearby can outweigh that state.", "The rest of the states lies in shells that aren't named, such as most elements' outer s, or in no orbital, as between the atoms. Most metals' empty p shells aren't projected on, so their neighbours' counts and shares take in part of that weight.", "The empty d shell of Ba is projected on for the shares, and not for the counts.", "The d shell of Ba is wide enough to take in part of the neighbours' states, so its weight in the filled states can be too high.", "These states are calculated without spin–orbit coupling, which would split Ba 5p."], "caution": "The crystal's structure or ground state is in some doubt; see the notes after the results.", "structure": {"cell": {"a": 9.278, "b": 8.899, "c": 9.068, "beta": 97.44}, "sites": [["Ba", "4e", 0.0706, 0.015, 0.231], ["Ba", "4e", 0.2888, 0.108, 0.5882], ["Ba", "4e", 0.3821, 0.6852, 0.5112], ["As", "4e", 0.0551, 0.7231, 0.0117], ["P", "4e", 0.4216, 0.0841, 0.2653]], "relaxed_in": "r²SCAN+rVV10", "starting_structure": "a calculated one from the Alexandria database"}, "values": {"filled_shells": {"Ba 5p": {"electrons_per_atom": 6.0, "centre_eV": -13.58, "lower_mark_eV": -14.2, "upper_mark_eV": -12.9}, "As 4s": {"electrons_per_atom": 1.8, "centre_eV": -8.96, "lower_mark_eV": -10.2, "upper_mark_eV": -8.7}, "As 4p": {"electrons_per_atom": 5.0, "centre_eV": -1.03, "lower_mark_eV": -2.0, "upper_mark_eV": -0.3}, "P 3p": {"electrons_per_atom": 4.9, "centre_eV": -1.5, "lower_mark_eV": -2.1, "upper_mark_eV": -0.9}}, "shares_within_0.3_eV_of_the_valence_band_top_percent": {"As 4p": 70, "Ba 5d": 22, "P 3p": 3, "the rest": 5}, "shares_within_0.3_eV_of_the_conduction_band_bottom_percent": {"Ba 5d": 80, "P 3p": 4, "As 4p": 3, "the rest": 13}, "shares_of_the_highest_filled_state_percent": {"As 4p": 76, "Ba 5d": 18, "P 3p": 2, "the rest": 4}, "shares_of_the_lowest_empty_state_percent": {"Ba 5d": 88, "As 4p": 3, "P 3p": 1, "the rest": 8}}, "ground_state": {"method": "r²SCAN+rVV10", "program": "our DFT code", "energy_above_hull_meV_per_atom": 45, "magnetic_order": "none"}, "notes_on_the_results": {"notes": ["The highest energy at which Ba 5p holds most of the states is −12.92 eV, and the next band begins 3.50 eV above that.", "The remaining notes are on the crystal's structure and ground state.", "At its size, the gap in r²SCAN+rVV10 is typically 20 to 40% too narrow, by our tests, and can be under half the real one."]}, "run_times": {"this_property": ["Our DFT code, r²SCAN+rVV10 single point with density of states, 2 runs (20 atoms, 4×4×4 k-mesh, 294-point k-mesh for the density of states): 91 s to 1.8 min each on 16 vCPUs (AMD EPYC).", "Of these, the runs added for the analysis of the shells (methods run: r²SCAN+rVV10) used 29 vCPU-minutes.", "Of these, the runs added for the analysis of the band edges (methods run: r²SCAN+rVV10) used 24 vCPU-minutes.", "A calculation may also rest on runs that weren't added for it."]}}